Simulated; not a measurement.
{"formula": "HfZrO4", "space_group": "P2_1/c", "property": "refractive index and optical absorption", "method": {"name": "r²SCAN by independent particles, moved to HSE06's gap, without excitons, local fields, phonons or spin–orbit coupling", "program": "dft", "known_error": "In our tests on 54 crystals with direct gaps over 1.2 eV, it missed the refractive index measured below the gap by 3% on average, while Abbe numbers were about a quarter too high, and absorption near the edge was often only half the measured."}, "notes": ["The remaining notes are on the crystal's structure and ground state.", "The gap in r²SCAN is typically 20 to 30% too narrow, by our tests."], "caution": "The crystal's structure or ground state is in some doubt; see the notes after the results.", "structure": {"cell": {"a": 5.834, "b": 4.853, "c": 5.833, "beta": 112.55}, "sites": [["Hf", "2a", 0, 0, 0], ["Zr", "2d", 0.5, 0, 0.5], ["O", "4e", 0.151, 0.1963, 0.3452], ["O", "4e", 0.3456, 0.6929, 0.6507]], "relaxed_in": "r²SCAN", "starting_structure": "a calculated one from the Materials Project"}, "values": {"refractive_index_at_long_wavelengths": 2.04, "electronic_permittivity": 4.17, "refractive_index_at_589_nm": 2.08, "refractive_index_at_589_nm_by_polarisation": {"at 33° from c": 2.04, "along b": 2.04, "at 56° from a": 2.16}, "birefringence_at_long_wavelengths": 0.111, "birefringence_at_589_nm": 0.116, "abbe_number": 39, "onset_of_direct_absorption_at_1_per_μm_eV": 5.95, "onset_above_band_gap_eV": 0.58, "onset_of_direct_absorption_at_10_per_μm_eV": 6.25, "direct_absorption_at_589_nm_per_μm": 0, "efficiency_of_an_ideal_solar_cell_0.5_μm_thick_by_direct_absorption_percent": 0.0}, "ground_state": {"method": "r²SCAN", "program": "dft", "energy_above_hull_meV_per_atom": 52, "magnetic_order": "none"}, "notes_on_the_results": {"notes": ["Every transition is moved up by 1.09 eV, which makes the least direct gap 5.37 eV, as in HSE06. That is also its band gap.", "The transition across r²SCAN's least direct gap, at Γ, is forbidden or nearly so: its Kane energy 2|p|²/m is under 0.01 eV. The first transition at that point whose mean Kane energy is 1 eV or more lies 0.72 eV higher.", "Direct absorption that is under 1 per μm, but can still matter in a thick piece, begins at the least direct gap of 5.37 eV.", "Some polarisation reaches 1 per μm at 5.91 eV, and at 6.03 eV all of them do, a spread of 0.13 eV. The first polarisation lies at 4° from c and the last perpendicular to the bc plane, 85° apart.", "Up to 12 eV, the mean ε₂, smoothed, has peaks of 6.5 at 7.3 eV and 5.8 at 11.3 eV.", "The onsets share the error of HSE06's gap. In our tests on crystals other than halides to which it gave 4 to 6 eV, HSE06 missed 14 measured band gaps by 0.4 eV on average, nearly always too narrow, and 28 edges of absorption by as much, either way.", "The remaining notes are on the crystal's structure and ground state.", "Another structure of this formula, one from the Materials Project in space group I4_1md, lies 14 meV per atom below the crystal."]}, "run_times": {"this_property": ["HSE06 single point with band energies (12 atoms, 36 k-points, bands at 3 k-points): 11 s on 16 vCPUs (Intel Xeon).", "r²SCAN single point with independent-particle optics, 2 runs (12 atoms, 96 k-points): 11 s (1 k-point for the optics, 41 empty bands) and 6.5 min (55 empty bands) on 4 vCPUs (AMD EPYC).", "Together these used 30 vCPU-minutes."]}}